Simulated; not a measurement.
{"formula": "In2BP3O12", "space_group": "P6_3/m", "property": "surface energy and band edges", "of": {"face": "(1 0 -1 1)", "termination": "half a plane of O, with P at 0.50 Å beneath it as cut"}, "method": {"name": "r²SCAN on a slab, with HSE06 for the band edges that are marked so", "program": "dft", "known_error": "In our tests on ten faces, ionisation energies were on average 0.4 eV off in HSE06 and 0.8 in r²SCAN, and up to 1.1 and 1.7 too low (MgO), and seven faces' affinities 0.3 and 0.4 eV off on average, and up to 0.9 and 1.2; the surface energy is untested."}, "notes": ["The cut parts groups that share a corner in the crystal, and leaves the bridging O on only one of them. Such a face may bond again in a way that wasn't found, and lie much lower.", "The band edges are the crystal's own, and leave out the face's states in the gap.", "The cut leaves half of one plane on each side, and a face that ends in a whole plane can have very different values.", "The cut breaks 6.9 In–O (2.22 Å) and 2.3 P–O (1.59 Å) bonds per nm², for the two new faces together.", "The slab is bare and stoichiometric. A learned potential (PET-OMat) chose its cut and starting positions, from which r²SCAN relaxed it, with its middle held. A reconstruction may have been missed.", "The remaining notes are on the crystal's structure and ground state.", "The gap in r²SCAN is typically 20 to 30% too narrow, by our tests."], "caution": "Some of these results are doubtful; see the notes after them.", "structure": {"cell": {"a": 8.205, "c": 7.8}, "sites": [["In", "4f", "1/3", "2/3", 0.0447], ["B", "2a", 0, 0, 0.25], ["P", "6h", 0.3501, 0.0417, 0.25], ["O", "6h", 0.0612, 0.1878, 0.25], ["O", "6h", 0.1244, 0.5131, 0.25], ["O", "12i", 0.1542, 0.735, 0.5866]], "relaxed_in": "r²SCAN", "starting_structure": "a measured one from the Crystallography Open Database", "slab": {"atoms": 108, "thickness_A": 15.8, "surface_cell": {"a": 8.21, "b": 11.32, "gamma": 68.8}}}, "values": {"surface_energy_J_per_m2": 1.09, "ionisation_energy_eV": 8.35, "electron_affinity_eV": 3.49, "ionisation_energy_hse06_eV": 9.2, "electron_affinity_hse06_eV": 3.14, "gap_at_face_eV": 1.88, "filled_surface_states_above_valence_top_eV": 2.34, "empty_surface_states_below_conduction_bottom_eV": 0.64, "tensile_surface_stress_averaged_over_directions_N_per_m": 1.7, "outer_atoms_move_out_from_slab_middle_A": {"O": -0.04}}, "ground_state": {"method": "r²SCAN", "program": "dft", "energy_above_hull_meV_per_atom": 11, "magnetic_order": "none"}, "notes_on_the_results": {"notes": ["Relaxing moves P atoms by up to 1.4 Å, so the values are of a face that has rearranged, and may no longer end as it was cut.", "The face's states suggest that broken P–O bonds are left dangling, and a face that rebonds can have a far lower energy and other band edges.", "The gap at the face isn't converged with thickness: a thinner slab's is at most 1.16 eV.", "The surface stress isn't converged with thickness: a thinner slab gives 1.2 N/m."]}, "run_times": {"this_property": ["The learned potential PET-OMat, first guess at the structure, which DFT may not use (36 atoms): 12 s on 4 vCPUs (Intel Xeon).", "The learned potential PET-OMat, screening and relaxations of candidate slabs, 4 runs: from 4.2 min (at most 128 atoms, 1 face) to 23 min (at most 200 atoms, 7 faces) on 16 vCPUs (AMD EPYC), summing to 42 min.", "r²SCAN relaxation in a fixed cell, 6 runs (cell with vacuum): from 17 s (72 atoms, 4 k-points, 8 steps) to 78 s (180 atoms, 2 k-points, 8 steps) on 16 vCPUs (AMD EPYC), summing to 4.8 min.", "r²SCAN single point, 8 runs (cell with vacuum): from 14 s (72 atoms, 9 k-points) to 1.8 min (180 atoms, 6 k-points) on 16 vCPUs (AMD EPYC), summing to 5.1 min.", "r²SCAN single point, 3 runs (36 atoms): from 19 s (36 k-points) to 38 s (48 k-points) on 4 vCPUs (AMD EPYC), summing to 80 s.", "r²SCAN single point with band energies, 3 runs (cell with vacuum): from 33 s (108 atoms, 9 k-points, bands at 8 k-points) to 4.0 min (180 atoms, 6 k-points, bands at 17 k-points) on 16 vCPUs (AMD EPYC), summing to 6.1 min.", "r²SCAN single point with band energies (36 atoms, 3×3×3 k-mesh, bands at 1 k-point): 15 s on 4 vCPUs (AMD EPYC).", "HSE06 single point (36 atoms, 3×3×3 k-mesh): 31 s on 16 vCPUs (AMD EPYC).", "HSE06 single point, 2 runs (cell with vacuum): 81 s (72 atoms, 4 k-points) and 1.8 min (108 atoms, 2 k-points) on 16 vCPUs (AMD EPYC).", "Together these used 17 vCPU-hours.", "These runs were for 3 cuts of its faces together."]}}